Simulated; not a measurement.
{"formula": "KBe2InF8", "space_group": "C2/m", "property": "band gap", "method": {"name": "HSE06, without phonons or spin–orbit coupling, but for the values that name the coupling", "program": "dft"}, "notes": ["Coordinates of k are in the reciprocal axes of the conventional cell."], "structure": {"cell": {"a": 8.114, "b": 5.373, "c": 7.923, "beta": 94.15}, "sites": [["K", "2a", 0, 0, 0], ["Be", "4i", 0.3758, 0, 0.715], ["In", "2c", 0, 0, 0.5], ["F", "4i", 0.2529, 0, 0.5513], ["F", "4i", 0.3022, 0, 0.8797], ["F", "8j", 0.0134, 0.2617, 0.3075]], "relaxed_in": "r²SCAN", "starting_structure": "a calculated one from the Alexandria database"}, "values": {"band_gap_eV": 7.34, "gap_type": "indirect", "valence_top_at": "zone-boundary point k = (0, 0, 0.5)", "conduction_bottom_at": "Γ", "least_direct_gap_eV": 7.39, "least_direct_gap_at": "Γ", "band_gap_with_spin_orbit_eV": 7.34}, "ground_state": {"method": "r²SCAN", "program": "dft", "energy_above_hull_meV_per_atom": 29, "band_gap_eV": 5.88, "magnetic_order": "none"}, "notes_on_the_results": {"notes": ["Spin–orbit coupling doesn't change the gap in r²SCAN on this structure, and so is taken not to change HSE06's."], "on_the_method": {"known_error": "In our tests on 19 halides to which it gave over 6 eV, HSE06 was 2 eV narrower than the measured gap on average."}}, "run_times": {"this_property": ["HSE06 single point with band energies (12 atoms, 30 k-points, bands at 4 k-points): 7 s on 16 vCPUs (AMD EPYC).", "r²SCAN+SOC single point with band energies (12 atoms, 63 k-points, with a search for the band edges over many further k-points): 20 s on 16 vCPUs (Intel Xeon).", "Together these used 7.2 vCPU-minutes.", "Of these, the runs added for a study of the band edges with spin–orbit coupling (methods run: r²SCAN+SOC) used 5.3 vCPU-minutes.", "A calculation may also rest on runs that weren't added for it."]}}